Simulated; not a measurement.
{"formula": "Sc2NiPtC", "space_group": "P4/mmm", "property": "electric field gradients and quadrupole couplings", "method": {"name": "r²SCAN", "program": "our DFT code", "known_error": "These runs use's own PAW data, which differ from the ground state's."}, "notes": ["The gradients are for atoms at rest. Vzz is the tensor's principal value of largest size. A coupling is the size of eQVzz/h, for the isotope's tabulated quadrupole moment Q (Stone, IAEA, INDC(NDS)-0833, 2021).", "Spin–orbit coupling is left out, which can move the gradients at and beside Pt. In our tests it moved some heavy elements' by next to nothing, and Bi's in Bi₂Se₃ by over half.", "We haven't compared a gradient at Pt with measurement, so the known error doesn't cover it."], "caution": "Some of these results are doubtful; see the notes after them.", "structure": {"cell": {"a": 4.556, "c": 3.585}, "sites": [["Sc", "2e", 0, 0.5, 0.5], ["Ni", "1a", 0, 0, 0], ["Pt", "1c", 0.5, 0.5, 0], ["C", "1b", 0, 0, 0.5]], "relaxed_in": "r²SCAN", "starting_structure": "a calculated one from the Alexandria database"}, "values": {"sites": {"Sc": {"Vzz_1e21_V_per_m2": -7.22, "asymmetry": 0.02, "isotope": "45Sc", "quadrupole_coupling_size_MHz": 38.4, "highest_NQR_line_MHz": 8.23}, "Ni": {"Vzz_1e21_V_per_m2": -6.05, "asymmetry": 0.0, "isotope": "61Ni", "quadrupole_coupling_size_MHz": 23.7, "highest_NQR_line_MHz": 11.8}, "Pt": {"Vzz_1e21_V_per_m2": 4.63, "asymmetry": 0.0, "Vzz_axis": "along c"}, "C": {"Vzz_1e21_V_per_m2": -1.64, "asymmetry": 0.0}}}, "ground_state": {"method": "r²SCAN", "program": "our DFT code", "energy_above_hull_meV_per_atom": 73, "magnetic_order": "none"}, "notes_on_the_results": {"notes": ["At Pt, a coarser mesh of k-points changes the gradient by 8%.", "By Löwdin's projections in our DFT code, Pt's d orbitals hold 9.14 electrons, and dxy + dx²−y² − (dxz + dyz)/2 − dz² is +0.08, with z along the axis of Vzz. These counts move charge from anions to cations, so they compare only between sites with like neighbours, and to about 0.03 electron. A positive imbalance makes Vzz more positive, but uneven p orbitals, which aren't counted, often outweigh it.", "The gradient at Pt is what is left of large parts that cancel.", "The gradient at Ni is less sure than the known error says. In our repeats of gradients over 0.3 × 10²¹ V/m² that passed our other checks, our DFT code's and VASP's sizes differed by over a quarter at 17 of 48 sites of Ni, against 4% of the sites of most other elements.", "At Sc, Ni and C, a coarser mesh of k-points may change the gradient by up to a quarter, or by 0.04 × 10²¹ V/m² where it is small."]}, "run_times": {"this_property": ["Our DFT code, r²SCAN single point with electric field gradients (5 atoms, 5,070 k-points): 54 s on 4 vCPUs (Intel Xeon).", "Our DFT code, r²SCAN single point with electric field gradients on a coarser k-mesh as a check (5 atoms, 2,352 k-points): 25 s on 4 vCPUs (Intel Xeon).", "Our DFT code, r²SCAN single point (5 atoms, 1,134 k-points): 14 s on 4 vCPUs (AMD EPYC).", "Together these used 6.2 vCPU-minutes."]}}